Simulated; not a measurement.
{"formula": "Co3Si", "space_group": "Pmmn", "property": "relaxed structure and formation energy", "method": {"name": "r²SCAN", "program": "dft", "known_error": "On magnetic metals in our tests, it missed measured formation enthalpies by 0.08 eV per atom and volumes by 2% on average. Its competing phases and elements may have used any of our builds. Put on one zero, their energies agreed within 0.13 meV per atom in nine of ten, but about one magnetic run in fifty ended in another state."}, "notes": ["A learned potential took the relaxation's first steps, and DFT finished it. No distortion of lower symmetry was looked for, except any that an order of spins or orbitals brings, so the crystal may be unstable against one.", "The hull is built from a list of measured and predicted phases of these elements, in the same method. Most of those were relaxed by a learned potential and then loosely by DFT, which in a few left the potential's cell as it was.", "In our tests the cohesive energies of 22 transition metals missed by 0.4 eV per atom on average, and a compound carries its elements' errors in proportion.", "The states at the Fermi level are averaged over about 0.1 eV.", "A label such as Co1 counts that element's sites, in the structure's order.", "The formation energy is relative to ferromagnetic fcc Co (lower in r²SCAN than its usual form) and diamond Si.", "r²SCAN puts the magnetic metals Cr, Fe and Co too low in energy beside many of their compounds, so one that has been made can seem unstable, most of all where that element is among its competing phases. In our tests, the formation energies of CoSb, Co₂P, Zr₂Co, HfCo₂, FeGe, FeSi and Cr₃Si lay about 0.1 to 0.2 eV per atom above measured ones, but those of Pt's alloys with Cr or Fe (CrPt₃, FePt, FePt₃ and Fe₃Pt) lay about as far below.", "r²SCAN can give a metal moments that are too large, or that the real one lacks, and can choose the wrong order."], "values": {"formation_energy_eV_per_atom": -0.159, "energy_above_hull_meV_per_atom": 81, "cohesive_energy_eV_per_atom": 4.87, "band_gap_eV": 0.0, "states_at_fermi_level_per_eV_per_atom": 1.11, "unenhanced_sommerfeld_coefficient_mJ_per_K2_per_mol_of_atoms": 2.61, "density_g_per_cm3": 8.05, "volume_Å3_per_atom": 10.56, "magnetic_order": "ferromagnetic", "kind_of_order_is_decided_in_this_method": true, "net_moment_μB_per_formula_unit": 4.02, "dimensions_of_bonding": 3, "is_polar": false, "nearest_neighbours_Å": {"Co–Co": 2.42, "Co–Si": 2.42}, "neighbours": {"Co1": "4 Si (2 at 2.42 and 2 at 2.44 Å) and 8 Co (2 at 2.45, 4 at 2.49 and 2 at 2.50 Å) [anticuboctahedron]", "Co2": "8 Co at 2.42 to 2.50 Å and 4 Si (1 at 2.46, 2 at 2.47 and 1 at 2.51 Å) [anticuboctahedron]", "Si": "12 Co at 2.42 to 2.51 Å [anticuboctahedron]"}, "shortest_distances_of_other_pairs_Å": {"Si–Si": 3.46}, "lowest_mixture_of_other_formulas": [{"formula": "CoSi", "space_group": "P2_13", "share_of_atoms": 0.5, "formation_energy_eV_per_atom": -0.479, "structure_is_from": "the Materials Project"}, {"formula": "Co", "share_of_atoms": 0.5}], "energy_above_that_mixture_meV_per_atom": 81}, "measured": ["Measured on Co3Si (phase not stated): band gap 0 eV (metallic, no gap)."], "structure": {"origin_choice": 2, "cell": {"a": 4.011, "b": 4.878, "c": 4.319}, "sites": [["Co", "2a", 0.25, 0.25, 0.1513], ["Co", "4e", 0.25, 0.0022, 0.6569], ["Si", "2b", 0.25, 0.75, 0.1627]], "relaxed_in": "r²SCAN", "before_relaxation": {"source": "a calculated one from the Alexandria database", "space_group": "Pmmn", "origin_choice": 2, "cell": {"a": 4.018, "b": 4.999, "c": 4.268}, "sites": [["Co", "2a", 0.25, 0.25, 0.1635], ["Co", "4e", 0.25, 0.0007, 0.669], ["Si", "2b", 0.25, 0.75, 0.1737]]}}, "notes_on_the_results": {"notes": ["Another structure of this formula, one built by analogy with a form of Fe₃Si, in space group Fm-3m, lies 81 meV per atom below the crystal. That structure has a formation energy of −0.240 eV per atom and 10.7 Å³ per atom, and is listed with 4 atoms in its primitive cell. On its own mesh of k-points, that structure's gap is zero in r²SCAN."]}, "run_times": {"relaxation_and_ground_state": ["The learned potential PET-OMat, first guess at the structure, which DFT may not use (8 atoms): 8 s on 4 vCPUs (AMD EPYC).", "r²SCAN single point, 10 runs (8 atoms): from 11 s (120 k-points, spin-polarised) to 37 s (504 k-points, spin-polarised, light settings) on 4 vCPUs (AMD EPYC), summing to 3.7 min.", "r²SCAN single point, 16 runs (spin-polarised): from 9 s (16 atoms, 252 k-points, light settings) to 22 s (8 atoms, 504 k-points, light settings) on 16 vCPUs (AMD EPYC), summing to 4.0 min.", "r²SCAN relaxation, 6 runs (spin-polarised): from 20 s (16 atoms, 252 k-points, 7 steps) to 91 s (8 atoms, 480 k-points, 16 steps) on 16 vCPUs (AMD EPYC), summing to 3.8 min.", "r²SCAN single point with band energies (8 atoms, 1,008 k-points, bands at 420 k-points, spin-polarised): 21 s on 16 vCPUs (AMD EPYC).", "Together these used 2.4 vCPU-hours."]}}